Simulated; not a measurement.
{"film": "amorphous GeSe₂", "guest": "K", "method": "Plane-wave PAW DFT in our DFT code, at Γ, in fixed periodic cells with one added atom of the guest. Many starts were proposed by a learned potential, and r²SCAN found every structure here, with a cutoff of 330 eV, coarse grids and a held total spin. Energies are single points at those structures, with a free spin and the program's search for lower electronic states, in r²SCAN, r²SCAN+rVV10 and PBEsol at 570 eV, and in HSE06 and DD-PBE0 at 510 eV. (The cutoffs are smooth, and the program's warnings quote their upper ends, 10% higher.) Another method may prefer another site, spin or path than r²SCAN's. DD-PBE0 is PBE0 with 1/ε∞ of exact exchange, here 0.18. A full shell with a wide gap was tested for a magnetic state only in r²SCAN. There is no spin–orbit coupling, and no thermal or zero-point term. A cell's highest filled and lowest empty Kohn–Sham levels are given where they lie at the guest, shifted for its images, which can put them outside the gap.", "cells": "The film is modelled by 6 periodic cells, with no surface, which were chosen from 10 for a low energy and a wide gap. First a learned NEP potential quenched them from the melt at a median rate of about 0.5 K/ps under 0.3 GPa, and the learned PET-MAD-S 1.6 annealed those. r²SCAN, in an earlier build of our DFT code, then aged each by keeping whichever of over 100 local disturbances lowered it, and r²SCAN+rVV10 relaxed it to zero stress. This record uses 3 of them. ", "check_against_measurements": "We found no measured energy of solution or charge level to check these against. In As₂Se₃, cells with Cu, Ag or Au are stablest at −1 at mid-gap, while tracers of all three drift as about +1 in the real glass. In HSE06, +1 lies under 0.1 eV higher (4% of the gap or less). The guest's Bader charge is nearly the same at both, so the glass holds the two further electrons. Ten ions' bonds in silica, two silicate glasses and As₂Se₃ were a mean of 3.7% from those in X-ray absorption, and mostly too long, which missed our mark of 3%. The measured ions have compensating charges nearby, which these lack, and six are in a glass of another composition.", "known_errors": "Cells scatter by a median 0.14 eV, and in 10 trials another seed's first search moved the stablest energy by a mean of 0.15 eV (each about 6% of a typical one), and at worst by 0.65 eV. In cells four times as large, 9 energies at charge +1 moved by a mean of 0.02 eV (about 1%), 16 at +2 by 0.10 eV (2%), and 10 at higher charges by 0.25 eV (5%), and at worst by 0.53 eV. About a tenth of charged sites have a potential that is centred away from the guest, and can be further off. VASP's r²SCAN, at the same structures, differed from 21 energies of solution by a mean of 0.04 eV (1.5%). A search twice as hard found a site over 0.1 eV lower for 16 of 81 charges, and ended that much higher for 3. Real films have rarer and deeper sites, and other defects, than a few small cells do, and their density may differ.", "film_alone": {"atoms_in_a_cell": {"Ge": 34, "Se": 68}, "density_g_per_cm3": 4.15, "r²SCAN_permittivity_at_Γ_as_a_median_of_three_cells": {"static": 7.86, "optical": 5.7}, "flaws_summed_over_these_cells": {"Ge with 2 bonds": 5, "Ge with 3 bonds": 3, "Se with 3 bonds": 4, "Se with 1 bonds": 1}}, "definitions": "An energy of solution is that of moving one atom from its own crystal (bcc K, relaxed in each semilocal method on a dense mesh), or from the vacuum, to the lowest site found in a cell. Any electrons go to or from the middle of that method's gap. A real contact sets another Fermi level, and each eV higher adds the charge × 1 eV, so a negative energy needn't mean that the metal dissolves. A charge is the whole cell's, and needn't be the guest's oxidation state. Its images are corrected by Kumagai and Oba's scheme. Charges from 0 to +1 were tried. A learned potential relaxed over 100 starts in a cell, in its voids and its bonds, and at each charge r²SCAN relaxed the lowest few and some others. The guest replaces no atom, so a slow reaction with the film could end lower. A charge has values only if r²SCAN leaves no loose electron, hole or spin in the film in at least half of the cells, though the film's own bonds may take up or give a pair of electrons. A level under 0 or over the gap lies in a band. Two of the film's atoms count as bonded up to 0.33 Å over their covalent radii's sum, unless both are Si, Ge, B or P and they share two or more N, O or C neighbours. A bond is listed as broken or made only if their distance also changes by over 0.5 Å, and a metal's contacts with metals, Si or Ge aren't listed.", "stablest_charge_at_mid-gap": {"r²SCAN": "+1", "r²SCAN+rVV10": "+1", "PBEsol": "+1", "HSE06": "+1", "DD-PBE0": "+1"}, "its_mean_energy_of_solution_eV": {"from_its_crystal": {"r²SCAN": -2.53, "r²SCAN+rVV10": -2.69, "PBEsol": -2.36}, "from_the_free_atom": {"r²SCAN": -3.38, "r²SCAN+rVV10": -3.61, "PBEsol": -3.29, "HSE06": -3.17, "DD-PBE0": -3.14}}, "references'_moments_μB": {"the_free_atom": 1.0}, "methods_agree_on": {"the_sign_from_its_crystal": true, "the_sign_from_the_free_atom": true}, "by_charge": {"+1": {"mean_from_its_crystal_eV": {"r²SCAN": -2.53, "r²SCAN+rVV10": -2.69, "PBEsol": -2.36}, "mean_from_the_free_atom_eV": {"r²SCAN": -3.38, "r²SCAN+rVV10": -3.61, "PBEsol": -3.29, "HSE06": -3.17, "DD-PBE0": -3.14}, "r²SCAN_lowest_sites": {"cell 1": {"from_its_crystal_eV": -2.57, "charge_correction_in_that_eV": 0.2, "film's_bonds_changed": "none", "neighbours_Å": "Se 3.39, Se 3.45, Se 3.50, Se 3.58, Se 3.61, Se 3.63, Se 3.70", "guest's_Bader_charge_e": 0.86, "cell's_moment_μB": 0, "atoms_within_3.6_Å_of_the_guest_xyz": "Se 0.81 0.44 3.26; Se -1.52 -2.87 1.16; Se -1.07 2.63 -2.05; Se 2.62 2.35 -0.67"}, "cell 2": {"from_its_crystal_eV": -2.48, "charge_correction_in_that_eV": 0.21, "film's_bonds_changed": "none", "neighbours_Å": "Se 3.40, Se 3.44, Se 3.50, Se 3.59, Se 3.60, Se 3.61, Se 3.80", "guest's_Bader_charge_e": 0.87, "cell's_moment_μB": 0, "atoms_within_3.6_Å_of_the_guest_xyz": "Se 1.13 -1.35 2.91; Se 0.32 3.42 0.19; Se -1.88 1.58 -2.49; Se 2.62 -2.21 -1.07; Se 0.66 -0.09 -3.54"}, "cell 3": {"from_its_crystal_eV": -2.54, "charge_correction_in_that_eV": 0.2, "film's_bonds_changed": {"broken": {"Ge–Se": 1}, "made": {"Ge–Se": 1}}, "neighbours_Å": "Se 3.24, Se 3.43, Se 3.60, Se 3.64, Se 3.65", "guest's_Bader_charge_e": 0.86, "cell's_moment_μB": 0, "highest_filled_level": {"share_on_the_guest": 0.01}, "atoms_within_3.6_Å_of_the_guest_xyz": "Se -1.76 0.27 -2.71; Se 1.95 -1.49 2.41; Se 1.34 2.15 2.55"}}}}, "charges_with_no_value": {"0": "In r²SCAN much of the spin lies in the film, away from the guest, in most or all of the cells."}, "doubts": ["Some of these results are doubtful; see the notes after them."], "notes_on_the_results": {"doubts": ["At charge +1 in cell 3, the guest binds to or undoes a flaw of the cell's own (Se with 1 bonds), which may hold some of the charge, and may be rarer in a real film."]}, "run_times": ["the guest's starting places, by geometry alone, 3 runs: 8 to 9 s each on 4 vCPUs (AMD EPYC 9755).", "relaxations with a learned potential, and not DFT, 12 runs (103 atoms): 5 to 29 s each on one shared H100.", "relaxations at each charge, in r²SCAN at the searches' cutoff, in our DFT code, 3 runs (103 atoms): 48 to 70 s each on one H100.", "single points in r²SCAN, then r²SCAN+rVV10, then PBEsol, with the search for lower states, in our DFT code, 6 runs (102 to 103 atoms): 239 to 432 s each on 8 vCPUs (AMD EPYC, AMD EPYC 9755).", "single points in HSE06, then DD-PBE0, with the search for lower states, in our DFT code, 3 runs (102 atoms): 45 to 49 s each on one H200.", "single points in HSE06, then DD-PBE0, with the search for lower states, in our DFT code, 2 runs (103 atoms): 61 to 62 s each on one H100.", "relaxations of the film with the guest taken out, in r²SCAN at the searches' cutoff, in our DFT code, 3 runs (102 atoms): 123 to 147 s each on 4 vCPUs (AMD EPYC 9755).", "single points in HSE06, then DD-PBE0, with the search for lower states, in our DFT code (103 atoms): 2,687 s on 16 vCPUs (Intel Xeon 6975P-C).", "single points in r²SCAN, with the search for lower states, in our DFT code (102 atoms): 171 s on 8 vCPUs (AMD EPYC 9755).", "the free atom in r²SCAN, in our DFT code (1 atoms): 40 s on 8 vCPUs (AMD EPYC).", "the free atom in r²SCAN+rVV10, in our DFT code (1 atoms): 37 s on 8 vCPUs (AMD EPYC).", "the free atom in PBEsol, in our DFT code (1 atoms): 19 s on 8 vCPUs (AMD EPYC).", "the free atom in HSE06, in our DFT code (1 atoms): 25 s on 8 vCPUs (AMD EPYC).", "the free atom in DD-PBE0, in our DFT code (1 atoms): 39 s on 8 vCPUs (AMD EPYC).", "the guest's own crystal, relaxed in r²SCAN, in our DFT code (1 atoms): 12 s on 8 vCPUs (AMD EPYC).", "the guest's own crystal, relaxed in r²SCAN+rVV10, in our DFT code (1 atoms): 15 s on 8 vCPUs (AMD EPYC).", "the guest's own crystal, relaxed in PBEsol, in our DFT code (1 atoms): 11 s on 8 vCPUs (AMD EPYC)."]}